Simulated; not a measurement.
{"material": "Al0.67Sc0.33N with Hf on 2.08% of the cation sites and C on 2.08% of the anion sites, stress-free", "wanted": "its permittivity, stiffness and piezoelectric constants", "series": ["Wurtzites with 1 Hf on cation sites and 1 C on anion sites, in a cell of 48 formula units, stress-free: the host changes", "Al0.67Sc0.33N with 1 X on cation sites and 1 C on anion sites, in a cell of 48 formula units, stress-free: the element X changes", "Al0.67Sc0.33N with n Hf on cation sites and n C on anion sites, in a cell of 48 formula units, stress-free: the number n changes"], "method": "Plane-wave PAW DFT in our DFT code, at 0 K, in a neutral periodic cell of 48 formula units, Al31Sc16HfCN47, with a smooth cutoff centred at 570 eV (510 in HSE06). Structures were searched with the learned potential PET-MAD, and relaxed on the forces of r²SCAN+rVV10. The cations are in one fixed quasi-random arrangement. Vacancies and guest anions are on the lowest sites that a search of the stress-free phase found. The cell's a and c are relaxed, and it keeps its hexagonal shape. Values in r²SCAN, PBEsol, LDA and HSE06 are each relaxed again in that functional, on its own lattice. Gaps are between the last filled and the first empty level on four k-points that include Γ, after a search for lower electronic states. Optical permittivities and Born charges are by perturbation theory, on k-points that our DFT code refines. The ions' harmonic response, the stiffness and the Berry phases are by finite differences on the k-point (¼, ¼, ¼), and in HSE06 on those four points.", "definitions": "Permittivities are relative and at fixed strain, stiffnesses are at fixed field, and piezoelectric constants are the proper ones. All are those of one domain, with no part from moving walls, hopping defects or a change of phase. Axis 3 is c, from a cation to the anion that it bonds along c, and the tensors are averaged about it. d33f = e33/C33 and e31f = e31 − e33·C13/C33 are a clamped film's, kt² = e33²/(e33² + ε₀·ε33·C33), and the sound speed is the longitudinal one at open circuit. The effective polar frequency is that at which one vibration with all the Born charges' strength would give the ions' part of the permittivity. The shifts are means along axis 3, for a field or a strain along it, and linearity is tested only there. Coordinations are Hoppe's effective ones.", "known_errors": ["Mean errors of r²SCAN+rVV10 against measurements at room temperature, with marks that were set beforehand: undoped wurtzites' stiffness, 5% on 15 values (mark 10%); undoped wurtzites' piezoelectric constants, 17% on 6 values (mark 20%); undoped wurtzites' static permittivity, 8% on 5 values (mark 15%); AlScN's stiffness, 5% on 14 values (mark 10%) and 8% on 6 changes with doping (mark 50%); AlScN's piezoelectric constants e, 10% on 11 values (mark 20%) and 22% on 2 changes with doping (mark 50%); AlScN's piezoelectric constants d, 13% on 7 values (mark 30%); d33 in wurtzite alloys other than AlScN, 57% on 4 values (mark 30%), which misses; their gain in d33, 37% on 6 changes with doping (mark 50%); AlN alloys' coupling, 36% on 7 values (mark 30%) and 65% on 2 changes with doping (mark 50%), which misses; AlN alloys' sound speed, 6% on 5 values (mark 7%) and 20% on 3 changes with doping (mark 50%); AlN alloys' static permittivity, 19% on 8 values (mark 20%); wurtzites' optical permittivity, 12% on 11 values (mark 10%) and 37% on 5 changes with doping (mark 50%), which misses.", "For AlN and its alloys alone, the sizes were off by these amounts: static permittivity −35 to +15% (9 values); constants e −13 to +24% (14 values); constants d −22 to +28% (9 values); coupling −4 to +94% (7 values); stiffness −16 to +14% (19 values); optical permittivity −6 to −3% (3 values).", "Most alloys' measured values are films' or resonators', and laboratories differ by up to about half, so that error may not all be the method's. Strained films, GaN's piezoelectric constants and hosts other than AlN, GaN and ZnO weren't checked against measurements.", "Against denser k-meshes, in three alloys, the semilocal permittivities, stiffnesses and e33 moved by 0.2% at most, and the shears' e by under 2%.", "In 8 polar cells VASP, along our DFT code's patterns of shifts, differed on average by 12.6% in the ions' part of ε33, 1.2% in e33 and 0.3% in C33.", "In 12 nitride alloys, the standard deviation between two or three quasi-random arrangements was 0 to 8% in e33, 1 to 12% in d33f and 0 to 5% in ε33."], "phases": {"wurtzite": {"static_permittivity_33": {"r²SCAN+rVV10": 13.85, "r²SCAN": 13.78, "PBEsol": 15.02, "LDA": 14.92, "HSE06": 13.7}, "static_permittivity_11": {"r²SCAN+rVV10": 9.64, "r²SCAN": 9.68, "PBEsol": 10.22, "LDA": 10.04, "HSE06": 9.43}, "optical_permittivity_33": {"r²SCAN+rVV10": 5.39, "r²SCAN": 5.36, "PBEsol": 5.93, "LDA": 5.88, "HSE06": 5.11}, "optical_permittivity_11": {"r²SCAN+rVV10": 5.11, "r²SCAN": 5.09, "PBEsol": 5.56, "LDA": 5.53, "HSE06": 4.86}, "e33_C_per_m2": {"r²SCAN+rVV10": 2.76, "r²SCAN": 2.63, "PBEsol": 2.97, "LDA": 3.15, "HSE06": 2.77}, "e31_C_per_m2": {"r²SCAN+rVV10": -0.76, "r²SCAN": -0.72, "PBEsol": -0.79, "LDA": -0.84, "HSE06": -0.74}, "e15_C_per_m2": {"r²SCAN+rVV10": -0.21, "r²SCAN": -0.2, "PBEsol": -0.22, "LDA": -0.22, "HSE06": -0.2}, "d33_pm_per_V": {"r²SCAN+rVV10": 26.8, "r²SCAN": 24.2, "PBEsol": 36.7, "LDA": 40.4, "HSE06": 27.3}, "d31_pm_per_V": {"r²SCAN+rVV10": -9.4, "r²SCAN": -8.5, "PBEsol": -12.7, "LDA": -13.9, "HSE06": -9.5}, "d15_pm_per_V": {"r²SCAN+rVV10": -2.0, "r²SCAN": -1.9, "PBEsol": -2.1, "LDA": -2.1, "HSE06": -1.9}, "d33f_pm_per_V": {"r²SCAN+rVV10": 14.0, "r²SCAN": 13.11, "PBEsol": 17.22, "LDA": 17.99, "HSE06": 14.25}, "e31f_C_per_m2": {"r²SCAN+rVV10": -2.64, "r²SCAN": -2.44, "PBEsol": -3.07, "LDA": -3.38, "HSE06": -2.65}, "thickness_coupling_kt2_percent": {"r²SCAN+rVV10": 23.9, "r²SCAN": 22.0, "PBEsol": 27.8, "LDA": 30.0, "HSE06": 24.6}, "C33_GPa": {"r²SCAN+rVV10": 197, "r²SCAN": 201, "PBEsol": 172, "LDA": 175, "HSE06": 195}, "C11_GPa": {"r²SCAN+rVV10": 309, "r²SCAN": 308, "PBEsol": 293, "LDA": 307, "HSE06": 311}, "C12_GPa": {"r²SCAN+rVV10": 155, "r²SCAN": 150, "PBEsol": 153, "LDA": 164, "HSE06": 153}, "C13_GPa": {"r²SCAN+rVV10": 134, "r²SCAN": 131, "PBEsol": 132, "LDA": 141, "HSE06": 134}, "C44_GPa": {"r²SCAN+rVV10": 107, "r²SCAN": 106, "PBEsol": 101, "LDA": 107, "HSE06": 109}, "sound_speed_along_c_km_per_s": {"r²SCAN+rVV10": 8.49, "r²SCAN": 8.49, "PBEsol": 8.15, "LDA": 8.24, "HSE06": 8.49}, "gap_eV": {"r²SCAN+rVV10": 3.07, "r²SCAN": 3.08, "PBEsol": 2.68, "LDA": 2.62, "HSE06": 3.88}, "lattice_constants_A": {"r²SCAN+rVV10": [3.284, 4.969], "r²SCAN": [3.285, 4.991], "PBEsol": [3.292, 4.94], "LDA": [3.27, 4.88], "HSE06": [3.285, 4.969]}, "what_explains_them_in_r²SCAN+rVV10": {"c_over_a": 1.513, "mean_u": 0.3992, "least_and_most_buckling_of_a_column_A": [0.33, 0.61], "volume_per_cation_site_A3": 23.2, "density_g_per_cm3": 3.586, "by_element": {"Al": {"coordination": 4.0, "bond_A": 1.913, "bader_charge_e": 2.49, "born_charge_11_33_e": [2.64, 2.75], "shift_against_N_pm_per_MV_per_cm": 0.28, "shift_against_N_pm_per_percent_of_strain": 1.11}, "Sc": {"coordination": 4.0, "bond_A": 2.08, "bader_charge_e": 1.88, "born_charge_11_33_e": [3.02, 3.31], "shift_against_N_pm_per_MV_per_cm": 0.48, "shift_against_N_pm_per_percent_of_strain": 2.28}, "Hf": {"coordination": 4.0, "bond_A": 2.035, "bader_charge_e": 2.29, "born_charge_11_33_e": [3.38, 3.96], "shift_against_N_pm_per_MV_per_cm": 0.54, "shift_against_N_pm_per_percent_of_strain": 3.3}, "N": {"coordination": 3.8, "bond_A": 1.954, "bader_charge_e": -2.27, "born_charge_11_33_e": [-2.79, -2.96]}, "C": {"coordination": 4.2, "bond_A": 1.997, "bader_charge_e": -3.01, "born_charge_11_33_e": [-2.51, -3.39], "shift_against_N_pm_per_MV_per_cm": -0.06, "shift_against_N_pm_per_percent_of_strain": 0.08}}, "largest_shear_stress_that_the_held_shape_leaves_GPa": 0.5, "vacancies'_and_guest_anions'_sites": [{"what": "C", "bonded_sites": ["Al", "Al", "Al", "Al"], "nearest_dopant_A": 4.8}], "effective_polar_frequency_11_33_per_cm": [611, 475], "ions'_part_of_the_permittivity_33": {"linear": 8.46, "between fields of ±1 MV/cm": 8.45}, "with_the_ions_clamped": {"e33_C_per_m2": -0.48, "C33_GPa": 359}, "ions'_part_of_e33_C_per_m2": {"linear": 3.23, "between strains of ±0.5%": 3.24}}}}, "changes": {"from": "AlN with Sc on 33.3% of the cation sites, stress-free", "the wurtzite phase's static permittivity along c": {"r²SCAN+rVV10": 0.92, "r²SCAN": 0.89, "PBEsol": 1.11, "LDA": 1.16, "HSE06": 0.92, "methods_agree_on_the_sign": "yes"}, "the wurtzite phase's e33, in C/m²": {"r²SCAN+rVV10": 0.24, "r²SCAN": 0.22, "PBEsol": 0.28, "LDA": 0.3, "HSE06": 0.24, "methods_agree_on_the_sign": "yes"}, "the wurtzite phase's d33 with its plane clamped, in pm/V": {"r²SCAN+rVV10": 1.94, "r²SCAN": 1.79, "PBEsol": 2.7, "LDA": 2.7, "HSE06": 2.08, "methods_agree_on_the_sign": "yes"}, "the wurtzite phase's thickness coupling kt², in %": {"r²SCAN+rVV10": 2.9, "r²SCAN": 2.7, "PBEsol": 3.8, "LDA": 3.6, "HSE06": 3.2, "methods_agree_on_the_sign": "yes"}, "the wurtzite phase's C33, in GPa": {"r²SCAN+rVV10": -12, "r²SCAN": -12, "PBEsol": -13, "LDA": -12, "HSE06": -13, "methods_agree_on_the_sign": "yes"}}, "r²SCAN+rVV10_structure_of_the_wurtzite_phase": {"cell_A": [[9.851, 0.0, 0.0], [0.0, 11.375, 0.0], [0.0, 0.0, 9.938]], "fractional_positions": {"Al": "0.9982 0.0128 0.0028; 0.1674 0.2420 0.0016; 0.9972 0.1601 0.2535; 0.9935 0.0072 0.5045; 0.1537 0.2534 0.5029; 0.9948 0.1713 0.7527; 0.1671 0.4104 0.7563; 0.1590 0.9283 0.2565; 0.9919 0.4933 0.5182; 0.9944 0.6698 0.7568; 0.1599 0.9262 0.7530; 0.3338 0.1685 0.2635; 0.5069 0.4082 0.2610; 0.5108 0.2478 0.5006; 0.3409 0.4944 0.0095; 0.5019 0.7460 0.9978; 0.5094 0.9198 0.2598; 0.5130 0.7506 0.5074; 0.5050 0.9113 0.7468; 0.8318 0.2451 0.0008; 0.6688 0.1612 0.2592; 0.6732 0.9987 0.5061; 0.8328 0.2490 0.5052; 0.6743 0.1635 0.7480; 0.8282 0.4115 0.7542; 0.6593 0.4969 0.0005; 0.8331 0.9256 0.2593; 0.6772 0.5004 0.5058; 0.8288 0.7520 0.5118; 0.6718 0.6656 0.7526; 0.8389 0.9248 0.7479", "Sc": "0.1623 0.4060 0.2346; 0.9972 0.4930 0.9662; 0.1669 0.7605 0.9865; 0.1588 0.7555 0.5056; 0.3355 0.0000 0.0053; 0.5021 0.2531 0.0005; 0.3366 0.9979 0.4849; 0.3309 0.1640 0.7337; 0.5059 0.4156 0.7390; 0.3389 0.6730 0.2414; 0.3304 0.4938 0.4850; 0.3359 0.6640 0.7470; 0.6684 0.0007 0.9945; 0.8290 0.4078 0.2434; 0.8262 0.7608 0.9851; 0.6638 0.6680 0.2467", "Hf": "0.9942 0.6706 0.2439", "N": "0.9959 0.0017 0.1961; 0.1658 0.2264 0.1940; 0.9941 0.1672 0.4451; 0.1445 0.4114 0.4437; 0.9992 0.0085 0.6940; 0.1498 0.2531 0.6928; 0.9989 0.1740 0.9450; 0.1863 0.4042 0.9584; 0.9948 0.5023 0.1820; 0.1633 0.7680 0.2044; 0.9826 0.6594 0.4529; 0.1475 0.9272 0.4443; 0.1537 0.7608 0.7191; 0.9963 0.6721 0.9520; 0.1546 0.9367 0.9429; 0.3376 0.0018 0.2274; 0.5022 0.2442 0.2144; 0.3312 0.1841 0.4581; 0.5204 0.4105 0.4541; 0.3344 0.9825 0.6968; 0.5165 0.2394 0.6910; 0.3275 0.1688 0.9432; 0.4986 0.4256 0.9470; 0.3473 0.4901 0.2097; 0.5035 0.7684 0.1872; 0.3451 0.6783 0.4576; 0.5217 0.9093 0.4489; 0.3220 0.4904 0.6919; 0.5173 0.7509 0.6961; 0.3417 0.6571 0.9647; 0.5003 0.9016 0.9360; 0.6680 0.0019 0.2070; 0.8324 0.2306 0.1925; 0.6719 0.1618 0.4503; 0.8326 0.4123 0.4550; 0.6699 0.9990 0.6992; 0.8321 0.2478 0.6957; 0.6757 0.1705 0.9370; 0.8110 0.4045 0.9502; 0.6534 0.4929 0.1917; 0.8306 0.7690 0.1964; 0.6718 0.6653 0.4564; 0.8356 0.9169 0.4531; 0.6811 0.5080 0.6948; 0.8331 0.7571 0.7077; 0.6562 0.6574 0.9464; 0.8482 0.9336 0.9355", "C": "0.9989 0.4994 0.7212"}}, "run_times": ["one phase's search with PET-MAD, and its r²SCAN+rVV10 relaxations in our DFT code, 2 runs (96 atoms): 820 to 1,825 s each on 8 vCPUs (Intel Xeon).", "r²SCAN+rVV10 relaxations and responses to fields and strains, for 1 phase, in our DFT code (96 atoms): 917 s on 16 vCPUs (AMD EPYC).", "the phases relaxed again in r²SCAN, in our DFT code, with steps from PET-MAD (96 atoms): 42 s on 8 vCPUs (AMD EPYC).", "r²SCAN relaxations and responses to fields and strains, for 1 phase, in our DFT code (96 atoms): 553 s on 16 vCPUs (AMD EPYC).", "the phases relaxed again in PBEsol, in our DFT code, with steps from PET-MAD (96 atoms): 46 s on 8 vCPUs (AMD EPYC).", "PBEsol relaxations and responses to fields and strains, for 1 phase, in our DFT code (96 atoms): 1,952 s on 16 vCPUs (Intel Xeon).", "the phases relaxed again in LDA, in our DFT code, with steps from PET-MAD (96 atoms): 48 s on 8 vCPUs (AMD EPYC).", "LDA relaxations and responses to fields and strains, for 1 phase, in our DFT code (96 atoms): 354 s on 16 vCPUs (AMD EPYC).", "HSE06 relaxations and responses to fields and strains, for 1 phase, in our DFT code (96 atoms): 5,852 s on 16 vCPUs (Intel Xeon)."]}